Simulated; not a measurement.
{"film": "amorphous In–Zn oxide (In:Zn = 5:1)", "defect": "two H in an oxygen vacancy", "method": "Plane-wave PAW DFT in VASP 6.6.1, with the potentials In_d, Ga_d_GW, Zn, O and H, at 450 eV, in a periodic amorphous cell of about 72 metal atoms, made self-consistent at the one k-point (¼, ¼, ¼). Each run begins with a rough one in PBEsol, which in a charged cell gives a BRMIX warning, as it starts from neutral atoms. Every run is a single point at a structure that r²SCAN relaxed in our DFT code, in a cell that a learned potential had quenched. A defect's structure is a minimum from a search about one site. It needn't be the lowest there, nor its charge the stable one. The cell has one defect for about 100 O, and a uniform background cancels any charge. Its O are matched to the perfect film's by the least movement, which also names any vacant site, and a distance from the defect is from the nearest of that site and its H. r²SCAN and LAK are meta-GGAs, and HSE06 is a screened hybrid. A hyperfine coupling, as ESR or ENDOR sees it, is between the cell's one unpaired electron and a nucleus, with the atoms at rest, scalar relativity and no spin–orbit coupling. It has an isotropic (Fermi contact) part and a dipolar one, and its principal values include both. The core's polarisation is included for O, and left out for the metals. The nuclear g-factors are 5.586 for ¹H, −0.758 for ¹⁷O, 1.231 for ¹¹⁵In, 1.344 for ⁶⁹Ga and 0.350 for ⁶⁷Zn, from PySCF's table. An atom's spin is that within its own sphere, so the atoms' spins add up to less than one, and H's small sphere holds only about 37% of a neutral H atom's. The spread is the share of the atoms over which the spin lies, by the participation ratio of their spins' sizes. The pattern's standard deviation is that in field of all the ESR lines together, resolved splittings included, from the couplings of all the cell's In, Ga and H, taken as those isotopes, over all directions, at a g of 2 and in a much greater field. It isn't one line's width, and where one nucleus gives most of it, ESR may see separate lines. In, Ga and Zn count as bonded to O within 2.65, 2.35 and 2.5 Å, and to H within 2.45, 2.2 and 2.25, and H to O within 1.3.", "film's_making": "The film is modelled by 7 cubic, periodic and stoichiometric cells of 174 atoms, with no surface and no hydrogen of their own. A learned potential cooled each from a melt, at 30 K/ps from 1,900 to 700 K, at no pressure. Most compositions were cooled more slowly, but those like this one then tend to crystallise. 1 more of this film's cells was dropped for beginning to crystallise. r²SCAN relaxed the cells to zero pressure, though a cube keeps a shear stress of about 1 GPa, and aged them: it put a vacancy (neutral, and +2) or a proton at each O, or a hydride beside each metal atom, relaxed, undid that and relaxed again, and kept any form that was over 0.04 eV lower with no O–O or metal–metal bond. A wider search can still find lower ones. A sputtered or ALD film isn't made so, and its structure may differ.", "known_errors": "Such a form is almost never the stable one, and many sites have none. Of about 2,100, 99% lay over the mean of the two neighbouring charges in HSE06, and a neutral H atom by 1.7 to 3.2 eV. In eight small radicals in r²SCAN, each element's largest principal values were on average within 3% of those of PySCF with all electrons. In another, whose spin lies in a p orbital of O, r²SCAN's isotropic part there was 50% too large, and HSE06's 4%. At a Zn with spin in its d shell, the core's term that is left out can exceed the isotropic coupling. In six defects' cells in r²SCAN, four k-points moved the largest isotropic coupling by at most 3%, though in three the gap closed, so a larger cell, which wasn't tried, might not hold the electron so. LAK's and HSE06's values are at r²SCAN's structure, and would differ at their own. No second code has repeated a film.", "lab_check": "Against the largest principal values at ten nuclei, of interstitial Zn in ZnSe, H in CaF₂, muonium in MgO and the radicals ZnH, GaO and InO, HSE06's median miss was 5%, with eight within 30%, which passes our bars of 15% and three quarters. r²SCAN's was 5%, and LAK's 6%. But the only Ga and In among them, in GaO and InO, were 46 and 68% too small in HSE06, 30 and 44% in r²SCAN, and 10 and 12% in LAK. We found no measured coupling of a vacancy, or in a film.", "series": "Hyperfine couplings: pairs of H in oxygen vacancies in amorphous In–Zn oxide (In:Zn = 5:1)", "cell": {"name": "cell 5, site 113", "atoms_with_no_defect": "In60 Zn12 O102", "side_Å": 13.24, "film's_density_g/cm³": 6.63}, "charge": "+1", "hydrogen_is": "two H on metals", "metals_about_the_vacant_site_in_the_perfect_film": "In3", "about_this_form": ["This form is a minimum in r²SCAN, but not in HSE06. Relaxing it in HSE06 in our DFT code led to another structure, with a move of 1.5 Å and a formation energy about 2.7 eV lower, whose highest electron lies in the conduction band. All values here, HSE06's included, are at r²SCAN's structure.", "The perfect film here is a lower form of the cell, to which the search for this defect led."], "electrons": "one fewer than O²⁻, OH⁻, H⁻ and H₂ need, as with a neutral H atom or a hole on O", "energy_over_the_mean_of_the_two_neighbouring_charges'_forms_in_HSE06_in_dft,_which_is_positive_if_this_form_is_never_the_stable_one_eV": 2.23, "spin's_spread": {"r²SCAN": 0.036, "LAK": 0.036, "HSE06": 0.029}, "atom_with_the_most_spin_in_its_sphere": {"r²SCAN": "O 168", "LAK": "O 168", "HSE06": "O 168"}, "nuclei,_which_are_any_H_and_the_atoms_with_the_most_spin_or_contact_density": [{"nucleus": "¹H of atom 174", "neighbours_(and_how_many_O_each_metal_has)": "Zn at 1.70 Å (4 O), In at 2.41 Å (4 O); nearest O at 2.34 and 2.62 Å", "spin_in_s,_p_and_d": {"r²SCAN": "0.178 0.000 0.000", "LAK": "0.174 0.000 0.000", "HSE06": "0.214 0.000 0.000"}, "isotropic_coupling_MHz": {"HSE06": 808}, "principal_values_MHz": {"HSE06": [806, 807, 812]}}, {"nucleus": "¹H of atom 173", "neighbours_(and_how_many_O_each_metal_has)": "In at 1.87 Å (4 O), In at 2.11 Å (5 O), In at 2.19 Å (5 O); nearest O at 2.54 and 2.57 Å", "spin_in_s,_p_and_d": {"r²SCAN": "0.002 0.000 0.000", "LAK": "0.002 0.000 0.000", "HSE06": "0.002 0.000 0.000"}, "isotropic_coupling_MHz": {"HSE06": 8.2}, "principal_values_MHz": {"HSE06": [5.7, 6.7, 12.2]}}, {"nucleus": "¹⁷O of atom 168", "neighbours_(and_how_many_O_each_metal_has)": "Zn at 1.98 Å (5 O), Zn at 2.07 Å (4 O), Zn at 2.09 Å (5 O), In at 2.20 Å (5 O)", "from_the_defect_Å": 2.34, "in_the_perfect_film": "Zn at 1.95 Å (5 O), Zn at 2.04 Å (5 O), In at 2.18 Å (5 O), In at 2.24 Å (6 O)", "moved_from_there_Å": 0.32, "spin_in_s,_p_and_d": {"r²SCAN": "0.006 0.213 0.000", "LAK": "0.007 0.227 0.000", "HSE06": "0.007 0.227 0.000"}, "isotropic_coupling_MHz": {"HSE06": -45}, "principal_values_MHz": {"HSE06": [-2, -3, -130]}}, {"nucleus": "¹⁷O of atom 103", "neighbours_(and_how_many_O_each_metal_has)": "Zn at 2.02 Å (4 O), In at 2.21 Å (6 O), In at 2.22 Å (6 O), In at 2.22 Å (6 O)", "from_the_defect_Å": 2.7, "in_the_perfect_film": "Zn at 1.93 Å (4 O), In at 2.18 Å (6 O), In at 2.23 Å (5 O), In at 2.27 Å (5 O)", "moved_from_there_Å": 0.36, "spin_in_s,_p_and_d": {"r²SCAN": "0.003 0.080 0.000", "LAK": "0.003 0.084 0.000", "HSE06": "0.003 0.074 0.000"}, "isotropic_coupling_MHz": {"HSE06": -22.6}, "principal_values_MHz": {"HSE06": [-8.3, -8.7, -50.8]}}, {"nucleus": "⁶⁷Zn of atom 62", "neighbours": "O at 1.97, 2.02, 2.07 and 2.08 Å; H at 1.70 Å; nearest metal Zn at 2.76 Å", "from_the_defect_Å": 1.7, "in_the_perfect_film": "O at 1.87, 1.93, 1.95 and 2.11 Å; nearest metal Zn at 2.94 Å", "moved_from_there_Å": 1.12, "spin_in_s,_p_and_d": {"r²SCAN": "-0.012 0.003 0.079", "LAK": "-0.013 0.000 0.084", "HSE06": "-0.013 0.007 0.070"}, "isotropic_coupling_MHz": {"HSE06": -60.3}, "principal_values_MHz": {"HSE06": [-46.8, -56.4, -77.6]}}, {"nucleus": "⁶⁷Zn of atom 70", "neighbours": "O at 1.98, 1.99, 2.09, 2.10 and 2.11 Å; nearest metal Zn at 2.86 Å", "from_the_defect_Å": 4.25, "in_the_perfect_film": "O at 1.97, 2.02, 2.04, 2.09 and 2.12 Å; nearest metal In at 2.84 Å", "moved_from_there_Å": 0.27, "spin_in_s,_p_and_d": {"r²SCAN": "-0.005 0.000 0.032", "LAK": "-0.005 0.000 0.033", "HSE06": "-0.004 0.001 0.016"}, "isotropic_coupling_MHz": {"HSE06": -19.6}, "principal_values_MHz": {"HSE06": [-16.0, -19.2, -23.7]}}, {"nucleus": "¹¹⁵In of atom 37", "neighbours": "O at 2.07, 2.10, 2.20, 2.22 and 2.23 Å; H at 2.11 Å; nearest metal Zn at 2.96 Å", "from_the_defect_Å": 2.07, "in_the_perfect_film": "O at 2.07, 2.10, 2.11, 2.24, 2.30 and 2.30 Å; nearest metal Zn at 2.91 Å", "moved_from_there_Å": 0.09, "spin_in_s,_p_and_d": {"r²SCAN": "-0.001 -0.002 0.001", "LAK": "-0.002 -0.002 0.001", "HSE06": "-0.002 -0.002 0.001"}, "isotropic_coupling_MHz": {"HSE06": -41.2}, "principal_values_MHz": {"HSE06": [-39.2, -40.9, -43.4]}}, {"nucleus": "¹¹⁵In of atom 13", "neighbours": "O at 2.06, 2.10, 2.11 and 2.12 Å; H at 2.41 Å; nearest metal In at 3.48 Å", "from_the_defect_Å": 2.41, "in_the_perfect_film": "O at 2.04, 2.04, 2.07 and 2.09 Å; nearest metal In at 3.40 Å", "moved_from_there_Å": 0.22, "spin_in_s,_p_and_d": {"r²SCAN": "-0.004 -0.001 0.005", "LAK": "-0.004 -0.001 0.005", "HSE06": "-0.005 -0.002 0.005"}, "isotropic_coupling_MHz": {"HSE06": -138}, "principal_values_MHz": {"HSE06": [-130, -141, -143]}}], "ESR_pattern's_standard_deviation_mT": {"whole": {"r²SCAN": 18.1, "LAK": 17.5, "HSE06": 21.4}, "without_the_nucleus_that_adds_most": {"r²SCAN": 13.3, "LAK": 12.9, "HSE06": 15.7}}, "run_times": ["r²SCAN single point with spin, and hyperfine couplings, in VASP (175 atoms): 1,494 s on 16 vCPUs (Intel Xeon).", "LAK single point with spin, and hyperfine couplings, in VASP (175 atoms): 4,136 s on 16 vCPUs (AMD EPYC).", "HSE06 single point with spin, and hyperfine couplings, in VASP (175 atoms): 3,199 s on 32 vCPUs (AMD EPYC)."]}